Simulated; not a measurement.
{"formula": "Zr2PtAl3", "space_group": "P6_3/mmc", "property": "magnetic ordering temperature, exchange couplings and magnons", "method": {"name": "r²SCAN linear response, with a classical Monte Carlo", "program": "The DFT code and UppASD 6.0.2"}, "notes": ["The spins are turned slightly, with all the electrons free to relax, and the energy is mapped on E = −Σ J e·e over pairs of unit vectors, so a positive J favours parallel spins.", "The model leaves out anisotropy, which can hold a collinear order against a small gain.", "The Curie–Weiss temperature is much rougher than an ordering temperature, and can have the wrong sign where couplings compete.", "A coupling's neighbours are the number of such pairs that an atom of its first site has, on average.", "The values leave out spin–orbit coupling."], "caution": "Some of these results are doubtful; see the notes after them.", "values": {"neel_temperature_K": null, "mean_field_temperature_K": null, "curie_weiss_temperature_K": 103, "model_keeps_the_order": false, "magnon_bandwidth_meV": null, "mean_spins_with_what_they_induce_μB": {"Zr": 0.5}, "chief_couplings": [{"pair": "Zr–Zr", "distance_Å": 3.06, "neighbours": 1, "spins": "opposed", "J_meV": 5.2}, {"pair": "Zr–Zr", "distance_Å": 3.28, "neighbours": 3, "spins": "33% opposed", "J_meV": 13.9}, {"pair": "Zr–Zr", "distance_Å": 5.2, "neighbours": 2, "spins": "parallel", "J_meV": 0.7}, {"pair": "Zr–Zr", "distance_Å": 5.2, "neighbours": 4, "spins": "opposed", "J_meV": 0.2}, {"pair": "Zr–Zr", "distance_Å": 5.33, "neighbours": 2, "spins": "parallel", "J_meV": -3.9}, {"pair": "Zr–Zr", "distance_Å": 5.33, "neighbours": 5, "spins": "opposed", "J_meV": -2.0}, {"pair": "Zr–Zr", "distance_Å": 6.25, "neighbours": 2, "spins": "opposed", "J_meV": -3.8}, {"pair": "Zr–Zr", "distance_Å": 6.25, "neighbours": 1, "spins": "opposed", "J_meV": -2.4}, {"pair": "Zr–Zr", "distance_Å": 7.54, "neighbours": 6, "spins": "33% opposed", "J_meV": 0.45}]}, "structure": {"cell": {"a": 5.327, "c": 8.396}, "sites": [["Zr", "4f", "1/3", "2/3", 0.0676], ["Pt", "2a", 0, 0, 0], ["Al", "6h", 0.831, 0.662, 0.25]], "relaxed_in": "r²SCAN", "starting_structure": "a calculated one from the Alexandria database"}, "ground_state": {"method": "r²SCAN", "program": "dft", "energy_above_hull_meV_per_atom": 0, "magnetic_order": "antiferromagnetic"}, "notes_on_the_results": {"notes": ["In this calculation it is a metal.", "All of one atom's couplings add up to: Zr +27.7 meV. In such a sum each counts as positive where it favours this order. The model fades them out between 12 and 24 Å, and each sum is of the faded ones, though the chief couplings are given whole. Couplings that aren't listed change these sums markedly. Pairs that the crystal's symmetry relates have different couplings in this order, which no Heisenberg model on a rigid lattice would give. One cause may be that the order strains the cell, so that the pairs' lengths differ from those listed by up to 0.03 Å. The couplings are therefore averaged, and then add up to: Zr +32.4 meV. In the model, parallel spins lie 2.9 meV per spin above this order, with the structure held.", "In the model this order is stable against every small turn, so no spiral, canting or other order lies lower. That is for the averaged couplings. With those that were calculated, a small turn lowers this order's energy markedly, so a canted state or another order may lie lower.", "In a classical Monte Carlo (UppASD) it orders at 45 K, against 125 K in mean field. Moments this small change their size as they turn, which the model leaves out, so the temperatures may be wrong by a factor of two or more. Couplings that oppose this order cancel 53% of those that favour it. The Monte Carlo's figure is sensitive to errors in that share.", "Magnons, by UppASD's linear spin-wave theory without anisotropy: their band is 270 meV wide, and long waves travel at 23 km/s in the fastest direction. The long waves' speed in the slowest direction couldn't be settled. The higher magnons would be broadened by the electrons' spin flips. The model holds these small moments at a fixed size, so its magnons may be far off.", "Since the couplings that were calculated leave this order far from stable, neither its ordering temperatures nor its magnons count as values.", "The response is on a k-mesh of 250 points, with a smearing of 0.1 eV.", "A metal's distant couplings converge slowly. In our test on 142 metals of up to 16 atoms, by the force theorem, a k-mesh 1.5 times as fine, with the couplings faded out by 36 Å, changed the mean-field temperature by a median 1%. It changed those stiffnesses and magnon speeds that we would give as values by a median 3%, and one in ten by over 14%, and it reversed the order's stability against small turns in 9 of the metals.", "The remaining notes are on the crystal's structure and ground state.", "DFT often gives a metal weak moments that the real one lacks, so this one's may not be real.", "In its magnetic order, a distortion shifts atoms by up to 0.01 Å, which is averaged out in the structure that is given."]}, "run_times": {"this_property": ["r²SCAN single point (24 atoms, 54 k-points, spin-polarised, light settings): 15 s on 16 vCPUs (Intel Xeon).", "r²SCAN single point with exchange couplings (24 atoms, 250 k-points, spin-polarised): 7.5 min on 60 vCPUs (Intel Xeon).", "UppASD, classical Heisenberg Monte Carlo temperature scan with the model's ground state and spin waves (8 spins and 4,444 couplings per cell, supercells of some thousands of spins): 8.6 min on 2 vCPUs (Intel Xeon).", "Together these used 7.9 vCPU-hours."]}}